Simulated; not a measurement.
{"series": "Loss of SMe from MMe(SMe) as a radical, in the gas", "what_changes": "the central atom, M", "about": "These values are gathered from the members' own records, and the series may have further members that aren't given here. A pair of members is compared in the methods that have both. The methods disagree on it if two put it in opposite orders, each by more than any stated margin, and it's otherwise too close to tell if one is within that margin. Signs are counted likewise. A percentage is null where the mean size is within the margin. Agreement between methods doesn't show that they're right.", "quantities": [{"quantity": "the reaction's enthalpy at 298 K, in kJ/mol", "methods_and_checks": ["Single points, in Gaussian bases, on PBE0-D3(BJ) structures, with shared vibrational and spin–orbit terms. CCSD(T) is in a triple-zeta basis, with MP2's correction to quadruple zeta. A member may never have been made. The check that follows covers only the members that are marked as within it. On 36 measured main-group bond enthalpies (nearly all to H, halogens or alkyls, and none of them to Ga or In), ωB97M-V is off by a mean of 10 kJ/mol (3.1%), and passes the marks that were set beforehand."], "members": [{"member": "ZnMe(SMe)", "ωB97M-V": 327.6, "PBE0-D3(BJ)": 319.1, "r²SCAN-D4": 318.9, "ωB97M(2)": 332.1, "CCSD(T)": 337.0}, {"member": "SeMe(SMe)", "ωB97M-V": 227.8, "PBE0-D3(BJ)": 233.8, "r²SCAN-D4": 228.7, "ωB97M(2)": 235.9, "CCSD(T)": 230.3}, {"member": "TeMe(SMe)", "note": "TeMe has a degenerate ground state, whose spin–orbit lowering (about 22 kJ/mol to first order) is treated only roughly, and may be missed in part or wholly. Every method shares that error.", "ωB97M-V": 203.3, "PBE0-D3(BJ)": 210.4, "r²SCAN-D4": 203.8, "ωB97M(2)": 211.5, "CCSD(T)": 207.0}], "agreement": {"margin": 4.0, "all methods": {"on_each_member's_sign": {"agree": 3, "disagree": 0}, "on_each_pair's_order": {"agree": 3, "disagree": 0}}, "PBE0-D3(BJ) against ωB97M-V": {"on_each_member's_sign": {"agree": 3, "disagree": 0}, "on_each_pair's_order": {"agree": 3, "disagree": 0}, "mean_difference": 1.53, "mean_absolute_difference_as_percent_of_the_mean_size": 2.8, "mean_absolute_difference_in_changes_between_members_as_percent_of_their_mean_size": 12.6}, "r²SCAN-D4 against ωB97M-V": {"on_each_member's_sign": {"agree": 3, "disagree": 0}, "on_each_pair's_order": {"agree": 3, "disagree": 0}, "mean_difference": -2.43, "mean_absolute_difference_as_percent_of_the_mean_size": 1.3, "mean_absolute_difference_in_changes_between_members_as_percent_of_their_mean_size": 7.7}, "ωB97M(2) against ωB97M-V": {"on_each_member's_sign": {"agree": 3, "disagree": 0}, "on_each_pair's_order": {"agree": 3, "disagree": 0}, "mean_difference": 6.93, "mean_absolute_difference_as_percent_of_the_mean_size": 2.7, "mean_absolute_difference_in_changes_between_members_as_percent_of_their_mean_size": 3.0}, "CCSD(T) against ωB97M-V": {"on_each_member's_sign": {"agree": 3, "disagree": 0}, "on_each_pair's_order": {"agree": 3, "disagree": 0}, "mean_difference": 5.2, "mean_absolute_difference_as_percent_of_the_mean_size": 2.1, "mean_absolute_difference_in_changes_between_members_as_percent_of_their_mean_size": 5.6}}}, {"quantity": "the length of the bond that breaks, in Å", "methods_and_checks": ["Relaxed in PBE0-D3(BJ), in the DFT code. On 33 measured gas-phase bond lengths, PBE0-D3(BJ) is off by a mean of 0.009 Å (0.5%), and passes the marks that were set beforehand."], "members": [{"member": "ZnMe(SMe)", "PBE0-D3(BJ)": 2.155}, {"member": "SeMe(SMe)", "PBE0-D3(BJ)": 2.173}, {"member": "TeMe(SMe)", "PBE0-D3(BJ)": 2.363}]}]}